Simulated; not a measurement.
{"material": "amorphous Hf₅₆Al₃₅Si₉ oxynitride with 30% N", "nominal_atomic_percent": {"Al": 13.53, "Hf": 21.65, "N": 18.4, "O": 42.94, "Si": 3.48}, "how_its_cells_were_made": "The learned potential PET-MAD-S 1.6 cooled 6 melts of about 100 atoms (starting temperature 4000 to 4400 K) at 88 to 260 K/ps, with its pressure corrected to DFT's, to 45% of their starting temperature, and then to 300 K in a few ps. VASP, in r²SCAN+rVV10 without spin, then relaxed each glass's atoms and volume at 0 K. Springs kept the hot anions from pairing. So fast a quench leaves more disorder than a real glass has, and the composition may really crystallise or unmix.", "cell": "Number 5 of 6. One cell's values scatter about the glass's.", "atoms_in_the_cell": {"Al": 14, "Hf": 21, "N": 18, "O": 42, "Si": 3}, "structure": {"method": "A learned potential's quench, last relaxed in r²SCAN+rVV10 by our DFT code.", "cubic_cell_side_angstrom": 10.507, "positions_angstrom": {"Al": [[5.51, 2.47, 5.34], [1.62, 0.89, 2.0], [1.66, 5.88, 10.39], [9.9, 10.23, 6.43], [1.77, 3.65, 8.14], [4.83, 5.07, 4.44], [1.8, 9.13, 5.74], [5.65, 9.42, 0.87], [0.6, 7.56, 7.97], [3.05, 6.13, 6.51], [2.75, 0.8, 6.98], [2.58, 2.75, 4.7], [3.0, 0.75, 9.64], [9.53, 4.46, 0.37]], "Hf": [[7.32, 4.16, 2.63], [3.74, 8.18, 8.51], [4.75, 6.38, 1.43], [0.3, 1.85, 9.85], [7.51, 6.63, 10.25], [4.75, 2.17, 2.3], [8.13, 10.14, 9.01], [2.25, 8.46, 1.2], [8.99, 4.64, 7.93], [4.09, 9.81, 3.58], [8.44, 0.98, 1.43], [9.3, 2.52, 4.63], [10.07, 6.24, 2.47], [10.18, 9.29, 3.23], [2.05, 4.04, 2.33], [5.61, 4.89, 7.91], [8.24, 7.61, 7.0], [6.26, 2.14, 9.69], [7.01, 7.62, 3.3], [7.26, 0.1, 4.64], [0.35, 5.06, 5.47]], "N": [[3.93, 4.09, 1.37], [1.93, 4.68, 6.65], [7.01, 0.09, 0.22], [7.33, 2.01, 5.71], [7.46, 3.3, 8.31], [5.95, 5.81, 3.04], [0.33, 7.99, 1.8], [2.82, 1.92, 3.03], [6.64, 0.8, 8.19], [4.25, 6.64, 5.26], [5.87, 8.93, 4.46], [0.58, 4.98, 1.09], [9.93, 6.37, 6.92], [4.15, 8.23, 2.26], [2.01, 1.86, 8.52], [1.73, 7.47, 9.45], [8.28, 5.5, 1.39], [4.83, 3.45, 9.0]], "O": [[1.03, 5.67, 3.7], [2.09, 7.73, 6.84], [2.05, 10.46, 0.39], [8.94, 7.51, 3.65], [1.35, 2.41, 0.96], [8.09, 9.51, 6.21], [9.61, 3.66, 6.29], [1.17, 0.11, 6.53], [9.17, 1.07, 7.62], [8.06, 9.84, 2.88], [8.02, 2.08, 3.12], [9.28, 5.7, 9.63], [9.14, 2.73, 0.41], [8.96, 4.45, 3.82], [10.35, 0.62, 2.26], [2.48, 4.42, 9.62], [4.05, 1.83, 0.11], [6.54, 2.79, 1.18], [3.6, 2.05, 5.96], [3.33, 9.87, 5.47], [4.03, 6.15, 8.01], [0.06, 3.64, 8.87], [7.35, 5.98, 8.01], [2.75, 6.4, 1.17], [5.4, 1.0, 4.21], [3.43, 10.21, 8.27], [6.96, 6.98, 5.53], [4.96, 0.19, 1.89], [5.62, 3.41, 3.75], [0.27, 8.77, 5.05], [4.5, 8.65, 10.22], [9.49, 0.53, 4.84], [5.35, 4.17, 6.06], [7.76, 8.2, 8.98], [3.23, 4.3, 4.08], [9.95, 8.92, 7.77], [0.82, 3.07, 4.43], [1.97, 9.79, 2.91], [5.31, 8.33, 7.19], [6.66, 7.89, 1.23], [5.72, 5.86, 10.17], [9.62, 0.29, 10.23]], "Si": [[3.76, 3.55, 10.27], [7.67, 1.85, 7.36], [5.44, 7.75, 5.67]]}}, "density": {"method": "The volume that VASP's r²SCAN+rVV10 gave after the learned potential's quench.", "known_error": "It was 4% from the measured density (root mean square) in 45 oxide glasses and dense films.", "g_per_cm3": 7.35}, "thermal_conductivity": {"method": "Calculated by the harmonic theory of Allen and Feldman, in r²SCAN+rVV10 without spin, by our plane-wave PAW DFT code. That relaxed the cell's atoms again at its volume, to 0.003 eV/Å, and found its force constants by perturbation theory, at 500 eV and Γ. They were interpolated to 4×4×4 wavevectors, with the long-ranged forces of the Born charges. A mode's diffusivity sums its couplings to the others by the heat flux, and we gave that sum's delta function a Gaussian's standard deviation of 1.4 meV, which is four spacings of the lower half of the modes. The modes have Bose–Einstein statistics, and the structure is frozen at every temperature. Anharmonicity, the long free paths of sound waves, any electrons' heat and a film's interfaces are left out.", "known_error": "It usually reads low, and it failed its check on films. For about 55 bulk oxide glasses at room temperature, it gave a median 0.8 of the measured value, and 0.65 to 1.1 for eight in ten. About a quarter of those were measured as diffusivities, which we multiplied by our own heat capacities. For 19 oxide and nitride films the median was 0.8 too, but that range was 0.5 to 1.6, and it predicted the changes between one laboratory's films no better than assuming none. In–Zn and In–Ga–Zn oxides read 0.45 to 0.75, and no oxide of Hf or Zr could be checked. Other temperatures are nearly unchecked, and the cold values can be much lower still, as Si₃N₄'s was at 100 K.", "at_300_k_w_per_m_k": 0.805, "along_x_y_and_z_at_300_k_w_per_m_k": [0.74, 0.863, 0.813], "by_temperature_w_per_m_k": {"100 K": 0.357, "150 K": 0.511, "200 K": 0.637, "250 K": 0.733, "300 K": 0.805, "400 K": 0.899, "500 K": 0.953, "600 K": 0.986}}, "dielectric_response": {"method": "Perturbation theory in r²SCAN+rVV10 by our DFT code, on a shifted 2×2×2 mesh, with the ions' part from the harmonic modes at Γ. One soft mode can dominate that part in a cell.", "known_error": "These weren't themselves checked against measurements. In 356 oxide cells both constants were a median 2% above those of a method in VASP, whose static constant erred by about 25% against measured oxides. That one was 1.6 to 1.8 times too high for five of nine films with much La or Zr, and only 0.4 to 0.6 of the four highest measured constants, those of Nb₂O₅, SrTa₂O₆, LaLuO₃ and a bismuth borate.", "electronic_dielectric_constant": 4.45, "static_dielectric_constant": 24.5, "mean_born_charges_e": {"Al": 2.93, "Hf": 4.68, "N": -2.75, "O": -2.36, "Si": 3.14}}, "notes_on_the_results": {"remarks": ["1 of the 6 melts showed Bragg peaks at first, and ended amorphous only when cooled again, faster."]}, "run_times": ["r²SCAN+rVV10 relaxation, perturbation theory with a field and Allen–Feldman sums in our DFT code (98 atoms): 606 s on 16 vCPUs (AMD EPYC)."]}